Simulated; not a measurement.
{"formula": "CaZrO3", "space_group": "Pnma", "property": "formation and cohesive energy", "units": {"formation energy": "eV per atom", "cohesive energy": "eV per atom"}, "notes": ["The measured volume is a single paper's, mostly at room temperature, and other papers' can differ from it by 1 or 2%.", "These energies are for 0 K, without zero-point motion, and without spin–orbit coupling unless their method names it.", "The starting structure is a measured one from the Crystallography Open Database, with 20 atoms in the primitive cell.", "A method without structure_from relaxed the crystal itself. Its time sums all of its runs on this crystal, with any search of magnetic orders. A method with structure_from starts from that ground state, whose runs its time leaves out, and so does one with relaxed_again_from, which then relaxes the crystal by its own method. Runs on elements and free atoms, which many crystals share, are mostly left out too. Machines differ, so like runs' times can differ severalfold. K-points are counted before symmetry."], "calculated": {"the local density approximation": [{"method": "LDA", "program": "our DFT code", "notes": ["Its PAW files were made for PBE, and in tests two programs' LDA formation energies typically differed by 0.01 eV per atom, and by 0.02 in oxides."], "values": {"formation energy": -3.668}, "vCPU_hours": 0.094, "longest_run": "Our DFT code, LDA single point with band energies (20 atoms, 36 k-points, bands at 70 k-points): 38 s on 4 vCPUs (AMD EPYC)"}], "GGAs": [{"method": "BLYP", "program": "our DFT code", "values": {"formation energy": -3.469}, "vCPU_hours": 0.13, "longest_run": "Our DFT code, BLYP single point (20 atoms, 150 k-points): 22 s on 4 vCPUs (AMD EPYC)"}, {"method": "PBE", "program": "our DFT code", "values": {"formation energy": -3.295}, "vCPU_hours": 0.11, "longest_run": "Our DFT code, PBE single point (20 atoms, 150 k-points): 22 s on 4 vCPUs (AMD EPYC)"}, {"method": "PBEsol", "program": "our DFT code", "values": {"formation energy": -3.383}, "vCPU_hours": 0.089, "longest_run": "Our DFT code, PBEsol single point with band energies (20 atoms, 36 k-points, bands at 70 k-points): 31 s on 4 vCPUs (AMD EPYC)"}, {"method": "revPBE", "program": "our DFT code", "values": {"formation energy": -3.132}, "vCPU_hours": 0.11, "longest_run": "Our DFT code, revPBE single point (20 atoms, 150 k-points): 26 s on 4 vCPUs (AMD EPYC)"}, {"method": "RPBE", "program": "our DFT code", "values": {"formation energy": -3.116}, "vCPU_hours": 0.11, "longest_run": "Our DFT code, RPBE single point (20 atoms, 150 k-points): 21 s on 4 vCPUs (AMD EPYC)"}], "GGAs with dispersion forces": [{"method": "BEEF-vdW", "program": "VASP 6.6.1", "values": {"formation energy": -3.35}}, {"method": "optB86b-vdW", "program": "VASP 6.6.1", "values": {"formation energy": -3.526}}, {"method": "optB88-vdW", "program": "VASP 6.6.1", "values": {"formation energy": -3.629}}, {"method": "PBE+D3", "program": "our DFT code", "values": {"formation energy": -3.388}, "vCPU_hours": 0.11, "longest_run": "Our DFT code, PBE+D3 single point with band energies (20 atoms, 36 k-points, bands at 72 k-points): 36 s on 4 vCPUs (AMD EPYC)"}, {"method": "rev-vdW-DF2", "program": "VASP 6.6.1", "values": {"formation energy": -3.512}}, {"method": "revPBE+D3", "program": "our DFT code", "values": {"formation energy": -3.315}, "vCPU_hours": 0.11, "longest_run": "Our DFT code, revPBE+D3 single point with band energies (20 atoms, 36 k-points, bands at 72 k-points): 38 s on 4 vCPUs (AMD EPYC)"}, {"method": "rVV10", "program": "VASP 6.6.1", "values": {"formation energy": -3.54}}, {"method": "vdW-DF-cx", "program": "VASP 6.6.1", "values": {"formation energy": -3.462}}, {"method": "vdW-DF2", "program": "VASP 6.6.1", "values": {"formation energy": -3.695}}, {"method": "vdW-DF3-opt2", "program": "VASP 6.6.1", "values": {"formation energy": -3.549}}], "meta-GGAs": [{"method": "LAK", "program": "VASP 6.6.1", "values": {"formation energy": -3.606}}, {"method": "MS2", "program": "VASP 6.6.1", "values": {"formation energy": -3.406}}, {"method": "revTPSS", "program": "VASP 6.6.1", "notes": ["In our tests this functional took one or more elements, which it isn't run on, to energies that seem too low by over 0.1 eV per atom. A compound could do the same."], "values": {"formation energy": -3.344}}, {"method": "r²SCAN", "program": "our DFT code", "values": {"formation energy": -3.595, "cohesive energy": 6.85}, "vCPU_hours": 0.16, "longest_run": "Our DFT code, r²SCAN single point with band energies (20 atoms, 36 k-points, bands at 72 k-points): 78 s on 4 vCPUs (AMD EPYC 7R43)", "notes_on_the_results": {"notes": ["Its formation energy is from fcc Ca (space group Fm-3m), ω-Zr (space group P6/mmm, lower in r²SCAN than its usual form) and O₂ molecules."]}}, {"method": "r²SCAN", "program": "VASP 6.6.1", "values": {"formation energy": -3.605, "cohesive energy": 6.84}, "notes_on_the_results": {"notes": ["Its formation energy is from fcc Ca (space group Fm-3m), ω-Zr (space group P6/mmm, lower in r²SCAN than its usual form) and O₂ molecules."]}}, {"method": "r²SCAN+D3", "program": "our DFT code", "values": {"formation energy": -3.642}, "vCPU_hours": 0.097, "longest_run": "Our DFT code, r²SCAN+D3 single point (20 atoms, 150 k-points): 21 s on 4 vCPUs (AMD EPYC)"}, {"method": "r²SCAN+D4", "program": "our DFT code", "values": {"formation energy": -3.64}, "vCPU_hours": 0.11, "longest_run": "Our DFT code, r²SCAN+D4 single point (20 atoms, 150 k-points): 24 s on 4 vCPUs (AMD EPYC)"}, {"method": "r²SCAN+rVV10", "program": "our DFT code", "values": {"formation energy": -3.651, "cohesive energy": 7.0}, "vCPU_hours": 0.091, "longest_run": "Our DFT code, r²SCAN+rVV10 single point (20 atoms, 150 k-points): 21 s on 4 vCPUs (Intel Xeon Platinum 8124M)", "notes_on_the_results": {"notes": ["Its formation energy is from fcc Ca (space group Fm-3m), ω-Zr (space group P6/mmm, lower in r²SCAN+rVV10 than its usual form) and O₂ molecules."]}}, {"method": "SCAN", "program": "VASP 6.6.1", "values": {"formation energy": -3.631}}], "hybrid functionals": [{"method": "B3LYP", "program": "our DFT code", "values": {"formation energy": -3.63}, "vCPU_hours": 0.59, "longest_run": "Our DFT code, r²SCAN single point with band energies (20 atoms, 36 k-points, bands at 72 k-points): 46 s on 16 vCPUs (AMD EPYC)"}, {"method": "HSE06", "program": "our DFT code", "values": {"formation energy": -3.425}, "vCPU_hours": 0.37, "longest_run": "Our DFT code, HSE06 relaxation (20 atoms, 18 k-points, 5 steps): 34 s on 16 vCPUs (AMD EPYC)"}, {"method": "HSE06+D3", "program": "our DFT code", "values": {"formation energy": -3.519}, "vCPU_hours": 0.45, "longest_run": "Our DFT code, HSE06 single point with band energies (20 atoms, 24 k-points, bands at 1 k-point): 31 s on 16 vCPUs (Intel Xeon)"}, {"method": "HSEsol", "program": "our DFT code", "values": {"formation energy": -3.514}, "vCPU_hours": 1.2, "longest_run": "Our DFT code, HSEsol relaxation (20 atoms, 18 k-points, 6 steps): 3.4 min on 16 vCPUs (AMD EPYC)"}, {"method": "PBE0", "program": "our DFT code", "values": {"formation energy": -3.446}, "vCPU_hours": 0.38, "longest_run": "Our DFT code, r²SCAN single point (20 atoms, 150 k-points): 28 s on 4 vCPUs (AMD EPYC)"}, {"method": "r²SCAN0", "program": "our DFT code", "values": {"formation energy": -3.647}, "vCPU_hours": 0.39, "longest_run": "Our DFT code, r²SCAN single point with band energies (20 atoms, 36 k-points, bands at 70 k-points): 35 s on 4 vCPUs (Intel Xeon Platinum 8488C)"}, {"method": "r²SCANh", "program": "our DFT code", "values": {"formation energy": -3.617}, "vCPU_hours": 0.65, "longest_run": "Our DFT code, r²SCANh single point with band energies (20 atoms, 24 k-points, bands at 2 k-points): 67 s on 16 vCPUs (AMD EPYC)"}]}, "without_a_value": [{"methods": ["AM05 in VASP"], "why": "It gave no result. The electrons did not reach self-consistency."}, {"methods": ["OFR2 in VASP"], "why": "Our set-up doesn't run it."}]}